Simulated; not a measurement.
{"formula": "Sr2CaMg9", "space_group": "R-3m", "property": "orbital make-up of the electronic states", "method": {"name": "r²SCAN, with Löwdin's projections of the states", "program": "our DFT code", "known_error": "In our tests on 61 crystals, our DFT code and VASP agreed within 0.05 eV on a centre and 1 point on a share nine times in ten, but another choice of orbitals often changes a share by 10 to 60% of itself, and typically moves a centre by 0.1 eV, or by 0.3 for an early metal's d and 0.7 for a metal's p."}, "notes": ["Our DFT code projects the states on free atoms' orbitals, made orthogonal by Löwdin's method, and our own script averages over energy, so counts and shares are approximate.", "Densities of states are of both spins, and are converged to about 5%, except beside narrow peaks and in dips. Those at the Fermi level are averaged over about 0.1 eV, so beside a steep edge they take in its tail.", "The empty d shells of Sr and Ca are projected on for the shares, and not for the counts.", "The d shells of Sr and Ca are wide enough to take in part of the neighbours' states, so their weight at the Fermi level can be too high."], "caution": "Some of these results are doubtful; see the notes after them.", "structure": {"cell": {"a": 6.296, "c": 30.374}, "sites": [["Sr", "6c", 0, 0, 0.1422], ["Ca", "3a", 0, 0, 0], ["Mg", "3b", 0, 0, 0.5], ["Mg", "6c", 0, 0, 0.3336], ["Mg", "18h", 0.166, 0.834, 0.2518]], "relaxed_in": "r²SCAN", "starting_structure": "a calculated one from the Alexandria database"}, "values": {"states_at_the_fermi_level_per_eV_per_atom": 0.66, "mean_states_per_eV_per_atom_in_ranges_from_the_fermi_level": {"−1.5 to 0 eV": 0.52, "−0.3 to 0 eV": 0.64, "0 to 0.3 eV": 0.56, "0 to 1.5 eV": 0.54}, "shares_at_the_fermi_level_percent": {"Sr 4d": 28, "Ca 3d": 11, "the rest": 61}, "states_at_the_fermi_level_per_eV_per_atom_of_its_element": {"Sr 4d": 1.11, "Ca 3d": 0.89}}, "ground_state": {"method": "r²SCAN", "program": "our DFT code", "energy_above_hull_meV_per_atom": 35, "magnetic_order": "none"}, "notes_on_the_results": {"notes": ["This analysis names no shell of its elements.", "Within 1.5 eV of the Fermi level the density of states, per eV and atom and averaged over about 0.1 eV, is highest (0.67) at −0.05 eV. Within 1.5 eV of the Fermi level it is lowest (0.31) at −1.40 eV.", "The rest of the states lies in shells that aren't named, such as most elements' outer s, or in no orbital, as between the atoms. At the Fermi level it is so large that the named shells are a poor description. Most metals' empty p shells aren't projected on, so their neighbours' counts and shares take in part of that weight."]}, "run_times": {"this_property": ["Our DFT code, r²SCAN single point with density of states (12 atoms, 7×7×7 k-mesh, 12×12×12 k-mesh for the density of states): 25 s on 16 vCPUs (AMD EPYC)."]}}